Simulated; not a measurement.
{"material": "monolayer Bi₂Se₃ on ZrSiSe", "family": "contacts to monolayer semiconductors", "design": {"channel": "Bi2Se3", "contact": "ZrSiSe", "face": null}, "system": "monolayer Bi₂Se₃ on ZrSiSe", "channel": "Bi₂Se₃", "contact": "ZrSiSe", "contact_structure": "ZrSiS type", "contact_face": "(001)", "method": "One unstrained sheet on a slab of the contact, relaxed in r²SCAN+rVV10 by our DFT code, with 0.1 eV of Gaussian smearing, from a structure that the learned potential PET-MAD had chosen and relaxed. The Fermi level and the electrostatic potential are from r²SCAN+rVV10 single points in our DFT code. The work of separation is from r²SCAN+rVV10 single points on the whole and its two parts, in our DFT code. The free sheet's HSE06 band edges, from our DFT code, with spin–orbit shifts from HSE06 runs with and without the coupling in our DFT code, are placed by the electrostatic potential at the sheet's innermost atoms. The values are the cells' weighted mean. The check against measurements used spin–orbit shifts from r²SCAN+rVV10 in VASP, and wasn't repeated with the shifts that are used here.", "check_against_measurements": {"summary": "Against published spectra of 18 monolayers on clean conductors (such as those of Bruix et al.), hole barriers were 0.20 eV off (root mean square, and 0.64 at worst), and the change from one channel to another 0.13 eV off, while three monolayer transistors' electron barriers (Xing et al. and Liu et al.) were 0.16 to 0.63 eV under the calculated ones. The change from one contact to another is much less sure: in those spectra it was 0.23 eV off, no better than predicting no change (0.20), and in devices, mostly of thicker flakes that were calculated as one sheet, it was 0.34 eV off against 0.42, a gain that rests on one laboratory's series, with only 5 of 14 large calculated changes measured at half their size or more. One more measured contact gave no result, as its relaxation didn't settle. A later comparison, with one spectrum each of MoSSe, WSSe, PtTe₂, phosphorene, arsenene and PbI₂ (such as that of Sakano et al.), was worse: their hole barriers were 0.38 eV off (0.73 for phosphorene), and a change of channel 0.41 eV, against 0.73 for predicting none. Beyond those, only the dichalcogenides of Mo and W, PtSe₂, InSe and GaSe were compared. The other properties, the metallic compounds and most of the other contacts weren't.", "properties": {"electron barrier": {"bar": "missed, with an error of 0.23 eV in a change of contact in spectra, against 0.20 for predicting no change, though it met the bar in devices and, over all the spectra, for a change of channel", "least_change_taken_as_resolved": "0.45 eV"}, "hole barrier": {"bar": "missed, with an error of 0.23 eV in a change of contact in spectra, against 0.20 for predicting no change, though it met the bar in devices and, over all the spectra, for a change of channel", "least_change_taken_as_resolved": "0.45 eV"}}, "failed": {"a barrier's change between two contacts, against spectra": "an error in a change of 0.23 eV, against a bar of 0.40 and 0.20 for predicting no change, though it beat that against devices"}}, "limits": "This is an ideal, clean and static contact to an undoped sheet, unlike a metal that is evaporated straight onto one. The free sheet's edges are moved rigidly, which leaves out the contact's screening of the gap and the mixing of their states. Barriers read from transistors can be far lower. Only pure Fe, Co and Ni have spin, and no charge density wave is looked for, though a contact's free top layer can relax into one. The sheet can shift one thin slab's work function by up to about 0.3 eV.", "caution": "Some of these results are doubtful; see the notes after them.", "definitions": "The electron barrier is the sheet's conduction edge less the Fermi level, and the hole barrier the Fermi level less its valence edge. The spacing is between the two facing planes of atoms. The work of separation parts the two without letting either relax.", "free_sheet": {"structure": "quintuple layer", "lattice_A": [4.129, 4.129], "ionisation_energy_eV": 6.283, "electron_affinity_eV": 5.511}, "values": {"electron_barrier_eV": -0.533, "hole_barrier_eV": 1.305, "work_function_of_slab_underside_eV": 4.93, "vacuum_level_change_on_adding_sheet_eV": 0.062, "rigid_work_of_separation_J_per_m2": 0.302, "spacing_between_outer_planes_A": 3.08}, "cells": [{"contact_thickness": "2 layers", "contact_strains": [0.0376, -0.031], "area_A2": 118.14, "weight": 1, "values": {"electron_barrier_eV": -0.533, "hole_barrier_eV": 1.305, "work_function_of_slab_underside_eV": 4.93, "vacuum_level_change_on_adding_sheet_eV": 0.062, "rigid_work_of_separation_J_per_m2": 0.302, "spacing_between_outer_planes_A": 3.08}, "largest_force_eV_per_A": 0.005, "structure_from_learned_potential": {"cell_A": [[-8.259, 0.0, 0.0], [4.129, -14.305, 0.0], [0.0, 0.0, 39.245]], "symbols": ["Bi", "Bi", "Se", "Se", "Se", "Bi", "Bi", "Se", "Se", "Se", "Bi", "Bi", "Se", "Se", "Se", "Bi", "Bi", "Se", "Se", "Se", "Bi", "Bi", "Se", "Se", "Se", "Bi", "Bi", "Se", "Se", "Se", "Bi", "Bi", "Se", "Se", "Se", "Bi", "Bi", "Se", "Se", "Se", "Se", "Se", "Se", "Se", "Se", "Se", "Se", "Se", "Se", "Zr", "Zr", "Zr", "Zr", "Zr", "Zr", "Zr", "Zr", "Zr", "Si", "Si", "Si", "Si", "Si", "Si", "Si", "Si", "Si", "Si", "Si", "Si", "Si", "Si", "Si", "Si", "Si", "Si", "Zr", "Zr", "Zr", "Zr", "Zr", "Zr", "Zr", "Zr", "Zr", "Se", "Se", "Se", "Se", "Se", "Se", "Se", "Se", "Se", "Se", "Se", "Se", "Se", "Se", "Se", "Se", "Se", "Se", "Zr", "Zr", "Zr", "Zr", "Zr", "Zr", "Zr", "Zr", "Zr", "Si", "Si", "Si", "Si", "Si", "Si", "Si", "Si", "Si", "Si", "Si", "Si", "Si", "Si", "Si", "Si", "Si", "Si", "Zr", "Zr", "Zr", "Zr", "Zr", "Zr", "Zr", "Zr", "Zr", "Se", "Se", "Se", "Se", "Se", "Se", "Se", "Se", "Se"], "positions_A": [[-3.421, -19.107, 30.686], [-1.348, -17.906, 26.795], [-3.41, -16.714, 28.737], [-3.391, -19.128, 25.235], [-1.35, -17.911, 32.24], [-5.483, -15.532, 30.689], [-3.404, -14.332, 26.793], [-5.472, -13.147, 28.741], [-5.456, -15.539, 25.255], [-3.407, -14.332, 32.241], [-7.545, -11.957, 30.689], [-5.468, -10.76, 26.801], [-7.539, -9.575, 28.738], [-7.53, -11.946, 25.267], [-5.471, -10.758, 32.245], [0.711, -19.11, 30.69], [2.788, -17.914, 26.807], [0.729, -16.723, 28.727], [0.715, -19.063, 25.236], [2.782, -17.916, 32.245], [-1.353, -15.533, 30.691], [0.72, -14.337, 26.816], [-1.334, -13.135, 28.728], [-1.343, -15.502, 25.224], [0.714, -14.34, 32.245], [-3.416, -11.953, 30.694], [-1.352, -10.757, 26.809], [-3.403, -9.549, 28.728], [-3.407, -11.947, 25.218], [-1.348, -10.757, 32.244], [-5.484, -8.376, 30.694], [-3.419, -7.178, 26.796], [-5.471, -5.978, 28.733], [-5.469, -8.394, 25.222], [-3.414, -7.182, 32.244], [-1.352, -8.379, 30.687], [0.723, -7.185, 26.806], [-1.345, -5.997, 28.728], [-1.344, -8.348, 25.255], [0.719, -7.182, 32.244], [-6.42, -3.179, 22.12], [-3.21, -1.589, 22.127], [0.004, -0.002, 22.118], [-4.587, -6.357, 22.122], [-1.373, -4.771, 22.125], [-2.752, -9.535, 22.123], [0.463, -7.95, 22.122], [-0.917, -12.714, 22.126], [2.299, -11.129, 22.12], [-3.897, -3.972, 21.005], [-0.684, -2.388, 21.003], [-5.732, -0.793, 21.007], [-2.062, -7.152, 21.0], [1.152, -5.567, 21.005], [-0.226, -10.332, 20.999], [-5.272, -8.745, 21.007], [1.61, -13.513, 21.0], [-3.437, -11.921, 21.007], [-4.819, -2.385, 18.862], [-1.607, -0.796, 18.862], [-2.525, -13.511, 18.862], [-2.984, -5.564, 18.862], [0.229, -3.975, 18.862], [-1.149, -8.743, 18.861], [2.064, -7.154, 18.862], [0.687, -11.922, 18.861], [-4.36, -10.333, 18.862], [-5.504, -4.77, 18.853], [-2.293, -3.181, 18.852], [-7.339, -1.591, 18.853], [-3.67, -7.949, 18.852], [-0.457, -6.36, 18.852], [-1.835, -11.128, 18.852], [1.379, -9.538, 18.852], [0.001, -14.306, 18.852], [3.214, -12.717, 18.852], [-6.424, -3.179, 16.702], [-3.212, -1.589, 16.702], [0.0, 0.0, 16.702], [-4.588, -6.358, 16.702], [-1.376, -4.768, 16.702], [-2.753, -9.537, 16.702], [0.459, -7.947, 16.702], [-0.918, -12.716, 16.702], [2.294, -11.126, 16.702], [-3.9, -3.974, 15.663], [-0.688, -2.384, 15.663], [-5.735, -0.795, 15.663], [-2.065, -7.152, 15.663], [1.147, -5.563, 15.663], [-0.229, -10.331, 15.663], [-5.276, -8.742, 15.663], [1.606, -13.51, 15.663], [-3.441, -11.921, 15.663], [-6.424, -3.179, 13.488], [-3.212, -1.589, 13.488], [0.0, 0.0, 13.488], [-4.588, -6.358, 13.488], [-1.376, -4.768, 13.488], [-2.753, -9.537, 13.488], [0.459, -7.947, 13.488], [-0.918, -12.716, 13.488], [2.294, -11.126, 13.488], [-3.9, -3.974, 12.447], [-0.688, -2.384, 12.447], [-5.735, -0.795, 12.447], [-2.065, -7.152, 12.447], [1.147, -5.563, 12.447], [-0.229, -10.331, 12.447], [-5.276, -8.742, 12.447], [1.606, -13.51, 12.447], [-3.441, -11.921, 12.447], [-4.818, -2.384, 10.288], [-1.606, -0.795, 10.288], [-2.524, -13.51, 10.288], [-2.982, -5.563, 10.288], [0.229, -3.974, 10.288], [-1.147, -8.742, 10.288], [2.065, -7.152, 10.288], [0.688, -11.921, 10.288], [-4.359, -10.331, 10.288], [-5.506, -4.768, 10.288], [-2.294, -3.179, 10.288], [-7.341, -1.589, 10.288], [-3.671, -7.947, 10.288], [-0.459, -6.358, 10.288], [-1.835, -11.126, 10.288], [1.376, -9.537, 10.288], [0.0, -14.305, 10.288], [3.212, -12.716, 10.288], [-6.424, -3.179, 8.14], [-3.212, -1.589, 8.14], [0.0, 0.0, 8.14], [-4.588, -6.358, 8.14], [-1.376, -4.768, 8.14], [-2.753, -9.537, 8.14], [0.459, -7.947, 8.14], [-0.918, -12.716, 8.14], [2.294, -11.126, 8.14], [-3.9, -3.974, 7.0], [-0.688, -2.384, 7.0], [-5.735, -0.795, 7.0], [-2.065, -7.152, 7.0], [1.147, -5.563, 7.0], [-0.229, -10.331, 7.0], [-5.276, -8.742, 7.0], [1.606, -13.51, 7.0], [-3.441, -11.921, 7.0]]}, "structure_after_dft": {"cell_A": [[-8.259, 0.0, 0.0], [4.129, -14.305, 0.0], [0.0, 0.0, 39.245]], "symbols": ["Bi", "Bi", "Se", "Se", "Se", "Bi", "Bi", "Se", "Se", "Se", "Bi", "Bi", "Se", "Se", "Se", "Bi", "Bi", "Se", "Se", "Se", "Bi", "Bi", "Se", "Se", "Se", "Bi", "Bi", "Se", "Se", "Se", "Bi", "Bi", "Se", "Se", "Se", "Bi", "Bi", "Se", "Se", "Se", "Se", "Se", "Se", "Se", "Se", "Se", "Se", "Se", "Se", "Zr", "Zr", "Zr", "Zr", "Zr", "Zr", "Zr", "Zr", "Zr", "Si", "Si", "Si", "Si", "Si", "Si", "Si", "Si", "Si", "Si", "Si", "Si", "Si", "Si", "Si", "Si", "Si", "Si", "Zr", "Zr", "Zr", "Zr", "Zr", "Zr", "Zr", "Zr", "Zr", "Se", "Se", "Se", "Se", "Se", "Se", "Se", "Se", "Se", "Se", "Se", "Se", "Se", "Se", "Se", "Se", "Se", "Se", "Zr", "Zr", "Zr", "Zr", "Zr", "Zr", "Zr", "Zr", "Zr", "Si", "Si", "Si", "Si", "Si", "Si", "Si", "Si", "Si", "Si", "Si", "Si", "Si", "Si", "Si", "Si", "Si", "Si", "Zr", "Zr", "Zr", "Zr", "Zr", "Zr", "Zr", "Zr", "Zr", "Se", "Se", "Se", "Se", "Se", "Se", "Se", "Se", "Se"], "positions_A": [[-3.412, -19.102, 30.617], [-1.356, -17.911, 26.725], [-3.409, -16.71, 28.679], [-3.406, -19.131, 25.18], [-1.344, -17.908, 32.176], [-5.475, -15.528, 30.614], [-3.414, -14.336, 26.72], [-5.475, -13.146, 28.678], [-5.472, -15.547, 25.197], [-3.407, -14.329, 32.175], [-7.539, -11.956, 30.615], [-5.475, -10.763, 26.728], [-7.54, -9.578, 28.677], [-7.541, -11.951, 25.206], [-5.471, -10.753, 32.175], [0.72, -19.107, 30.624], [2.777, -17.916, 26.755], [0.723, -16.724, 28.674], [0.713, -19.076, 25.18], [2.787, -17.911, 32.176], [-1.347, -15.528, 30.626], [0.706, -14.339, 26.757], [-1.341, -13.137, 28.673], [-1.351, -15.508, 25.159], [0.721, -14.337, 32.176], [-3.413, -11.949, 30.625], [-1.362, -10.76, 26.75], [-3.406, -9.552, 28.674], [-3.412, -11.952, 25.151], [-1.345, -10.762, 32.176], [-5.478, -8.372, 30.621], [-3.426, -7.182, 26.737], [-5.472, -5.974, 28.677], [-5.473, -8.394, 25.159], [-3.41, -7.183, 32.176], [-1.344, -8.38, 30.619], [0.718, -7.188, 26.743], [-1.343, -6.003, 28.676], [-1.35, -8.355, 25.199], [0.723, -7.179, 32.175], [-6.423, -3.178, 22.097], [-3.214, -1.589, 22.102], [0.003, 0.0, 22.096], [-4.59, -6.357, 22.098], [-1.376, -4.769, 22.101], [-2.756, -9.536, 22.1], [0.463, -7.949, 22.099], [-0.922, -12.714, 22.102], [2.299, -11.127, 22.097], [-3.902, -3.971, 20.977], [-0.687, -2.386, 20.975], [-5.737, -0.793, 20.978], [-2.066, -7.151, 20.975], [1.148, -5.565, 20.977], [-0.23, -10.331, 20.974], [-5.276, -8.743, 20.978], [1.606, -13.511, 20.974], [-3.442, -11.92, 20.979], [-4.818, -2.384, 18.844], [-1.606, -0.795, 18.844], [-2.524, -13.51, 18.844], [-2.983, -5.562, 18.844], [0.23, -3.974, 18.844], [-1.147, -8.742, 18.844], [2.065, -7.153, 18.844], [0.688, -11.921, 18.844], [-4.359, -10.331, 18.844], [-5.506, -4.768, 18.829], [-2.295, -3.179, 18.829], [-7.341, -1.589, 18.828], [-3.671, -7.947, 18.829], [-0.459, -6.358, 18.829], [-1.836, -11.126, 18.829], [1.377, -9.536, 18.829], [-0.001, -14.305, 18.829], [3.213, -12.715, 18.828], [-6.424, -3.179, 16.681], [-3.212, -1.589, 16.681], [0.0, 0.0, 16.681], [-4.588, -6.358, 16.681], [-1.376, -4.768, 16.681], [-2.753, -9.537, 16.681], [0.459, -7.947, 16.681], [-0.918, -12.716, 16.681], [2.294, -11.126, 16.681], [-3.9, -3.974, 15.655], [-0.688, -2.384, 15.655], [-5.735, -0.795, 15.655], [-2.065, -7.152, 15.655], [1.147, -5.563, 15.655], [-0.229, -10.331, 15.655], [-5.276, -8.742, 15.655], [1.606, -13.51, 15.655], [-3.441, -11.921, 15.655], [-6.424, -3.179, 13.539], [-3.212, -1.589, 13.539], [0.0, 0.0, 13.539], [-4.588, -6.358, 13.539], [-1.376, -4.768, 13.539], [-2.753, -9.537, 13.539], [0.459, -7.947, 13.539], [-0.918, -12.716, 13.539], [2.294, -11.126, 13.539], [-3.9, -3.974, 12.513], [-0.688, -2.384, 12.513], [-5.735, -0.795, 12.513], [-2.065, -7.152, 12.513], [1.147, -5.563, 12.513], [-0.229, -10.331, 12.513], [-5.276, -8.742, 12.513], [1.606, -13.51, 12.513], [-3.441, -11.921, 12.513], [-4.818, -2.384, 10.357], [-1.606, -0.795, 10.357], [-2.524, -13.51, 10.357], [-2.982, -5.563, 10.357], [0.229, -3.974, 10.357], [-1.147, -8.742, 10.357], [2.065, -7.152, 10.357], [0.688, -11.921, 10.357], [-4.359, -10.331, 10.357], [-5.506, -4.768, 10.357], [-2.294, -3.179, 10.357], [-7.341, -1.589, 10.357], [-3.671, -7.947, 10.357], [-0.459, -6.358, 10.357], [-1.835, -11.126, 10.357], [1.376, -9.537, 10.357], [0.0, -14.305, 10.357], [3.212, -12.716, 10.357], [-6.424, -3.179, 8.217], [-3.212, -1.589, 8.217], [0.0, 0.0, 8.217], [-4.588, -6.358, 8.217], [-1.376, -4.768, 8.217], [-2.753, -9.537, 8.217], [0.459, -7.947, 8.217], [-0.918, -12.716, 8.217], [2.294, -11.126, 8.217], [-3.9, -3.974, 7.084], [-0.688, -2.384, 7.084], [-5.735, -0.795, 7.084], [-2.065, -7.152, 7.084], [1.147, -5.563, 7.084], [-0.229, -10.331, 7.084], [-5.276, -8.742, 7.084], [1.606, -13.51, 7.084], [-3.441, -11.921, 7.084]]}}], "notes_on_the_results": {"notes": ["in the slab's own method the sheet's conduction edge lies at −0.03 eV from the Fermi level, so with 0.1 eV of smearing electrons enter that band and hold the Fermi level there; the electron barrier uses HSE06's edge with its spin–orbit shift, which lies at −0.51 eV from that one", "a negative electron barrier means that there is none, and its size is overstated, by up to 0.51 eV, since in the slab's own method, which has no spin–orbit coupling, that band begins to fill so much later"]}, "run_times": ["starting structure from the learned potential PET-MAD (148 atoms): 57 s on 16 vCPUs (Intel Xeon).", "r²SCAN+rVV10 relaxation in our DFT code (148 atoms): 612 s on 60 vCPUs (AMD EPYC).", "r²SCAN+rVV10 single point in our DFT code (148 atoms): 258 s on 60 vCPUs (AMD EPYC).", "r²SCAN+rVV10 single points on the whole and its two parts in our DFT code (148 atoms): 516 s on 60 vCPUs (Intel Xeon).", "HSE06 run on the free sheet of Bi₂Se₃ for its spin–orbit shifts, without the coupling, started from r²SCAN, in our DFT code (5 atoms): 58 s on 16 vCPUs (Intel Xeon).", "HSE06 run on the free sheet of Bi₂Se₃ for its spin–orbit shifts, with the coupling, started from r²SCAN, in our DFT code (5 atoms): 725 s on 16 vCPUs (Intel Xeon)."]}